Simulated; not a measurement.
{"formula": "V2O3", "space_group": "R-3c", "property": "the elastic constants, and the bulk, shear and Young's moduli", "method": {"name": "small strains, starting from the crystal as relaxed in RPBE", "program": "our DFT code", "run_in": "RPBE", "as_run": ["Our DFT code strained the relaxed crystal, in RPBE."], "in_general": "The cell is strained slightly along each independent direction, its atoms are relaxed, and the elastic constants are read from the stresses, in the ground state's own method and magnetic order. The moduli are Hill's means for a dense polycrystal at 0 K. They say how a perfect crystal gives at first, and nothing of when it yields or breaks. Our DFT code, VASP or ABINIT gives the forces and stresses, and our own scripts fit the constants to them. Outside our DFT code they also relax the atoms, and they correct VASP's stress for its cutoff.", "caveats": ["The ground state's runs didn't search the filling of the open d or f shell, so a state of lower energy, perhaps with a gap, may have been missed."]}, "notes": ["Our DFT code strained the relaxed crystal, in RPBE."], "values": {"bulk_modulus_in_GPa": 191, "shear_modulus_in_GPa": 92, "Young's_modulus_in_GPa": 238}, "structure": {"cell": {"a": 4.956, "c": 14.365}, "sites": [["V", "12c", 0, 0, 0.1562], ["O", "18e", 0.3185, 0, 0.25]], "relaxed_in": "RPBE", "starting_structure": "a measured one from the Crystallography Open Database"}, "notes_on_the_results": {"notes": ["Elastic constants in GPa (atoms relaxed under strains of about 2%, x along a and y in the plane of a and b, averaged over magnetic domains): C₁₁ = 283, C₁₂ = 122, C₁₃ = 149, C₃₃ = 321, C₄₄ = 119, C₁₄ = −13.3.", "A polycrystal, by Hill's mean: bulk modulus 191 GPa, shear modulus 92.2 GPa, Young's modulus 238 GPa, Poisson's ratio 0.29."]}, "run_times": {"this_calculation": ["Our DFT code, RPBE relaxation in a fixed cell for the elastic constants, 9 runs (20 atoms, 770 k-points, spin-polarised): from 2.5 min (6 steps) to 11 min (5 steps) on 16 vCPUs, summing to 51 min."]}}